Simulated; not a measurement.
{"series": "Wet etching by water, with 3 further water molecules: M(OH)₂(H₂O)–PH₂", "what_changes": "the element M", "about": "These values are gathered from the members' own records, and the series may have further members that aren't given here. A pair of members is compared in the methods that have both. The methods disagree on it if two put it in opposite orders, each by more than any stated margin, and it's otherwise too close to tell if one is within that margin. Signs are counted likewise. A percentage is null where the mean size is within the margin. Agreement between methods doesn't show that they're right.", "quantities": [{"quantity": "the free-energy barrier at 25 °C, in kJ/mol, as the largest rise from the separate reactants, their complex or an intermediate", "methods_and_checks": ["Each cluster is a free molecule, whose name gives the bond that breaks after a dash, or as atoms 1 and 2 of its SMILES, and one step's rate isn't a film's etch rate. The functionals' values are def2-TZVPD single points by PySCF 2.15.1, in SMD water unless another continuum is named, on B3LYP-D4's structures, which a learned potential proposed, and with B3LYP-D4's vibrations. Any CCSD(T) is Psi4 1.11's DLPNO, with MP2's correction to the basis limit and ωB97M-V's solvation. The separate reactants are the cluster alone, and the etchant with its waters, each at 1 mol/L but for water, which is pure. Every method's barrier is along the path whose top is the lowest found by ωB97M-V, though it may start from a minimum beside that path, and every method's highest free energy is on that same path, which needn't be the lowest by the other methods. These calculations missed their check against measurements. ωB97M-V's barriers are 13 kJ/mol (17%) off on average for molecules in water, and order 49 of 53 clearly different pairs rightly, but its differences are about as far off as the measured ones are large. Against films' etch rates it's 27 kJ/mol (30%) off for Si, Ge and their compounds, and 44 (54%) too low for metals' oxides. It orders only 24 of 35 clear pairs of films rightly, and wrongly makes nitride faster than silica in dilute HF, and Ge slower than Si in H₂O₂.", "A metal starts with at most four neighbours here, fewer than it has in many solids, and so may react far more easily than its film. Its levels include its uptake of water, which is taken to be fast, so they aren't like for like with a nonmetal's. It can take up only the case's own few waters, which it shares with any second metal, so it may still have too few."], "members": [{"member": "Al(OH)₂(H₂O)–PH₂", "note": "Hydrolysis.", "ωB97M-V": 47.4, "CCSD(T)": 51.4}, {"member": "Ga(OH)₂(H₂O)–PH₂", "note": "Hydrolysis.", "ωB97M-V": 71.9, "PBE0-D3(BJ)": 58.0, "r²SCAN-D4": 55.0, "LC-ωPBE-D3(BJ)": 56.9, "CCSD(T)": 73.0, "ωB97M-V in C-PCM": 74.9}, {"member": "In(OH)₂(H₂O)–PH₂", "note": "Hydrolysis.", "ωB97M-V": 96.8, "PBE0-D3(BJ)": 78.0, "r²SCAN-D4": 80.9, "LC-ωPBE-D3(BJ)": 78.1, "CCSD(T)": 94.2, "ωB97M-V in C-PCM": 104.6}]}, {"quantity": "the path's highest free energy above the separate reactants at 25 °C, in kJ/mol", "methods_and_checks": ["Each cluster is a free molecule, whose name gives the bond that breaks after a dash, or as atoms 1 and 2 of its SMILES, and one step's rate isn't a film's etch rate. The functionals' values are def2-TZVPD single points by PySCF 2.15.1, in SMD water unless another continuum is named, on B3LYP-D4's structures, which a learned potential proposed, and with B3LYP-D4's vibrations. Any CCSD(T) is Psi4 1.11's DLPNO, with MP2's correction to the basis limit and ωB97M-V's solvation. The separate reactants are the cluster alone, and the etchant with its waters, each at 1 mol/L but for water, which is pure. Every method's barrier is along the path whose top is the lowest found by ωB97M-V, though it may start from a minimum beside that path, and every method's highest free energy is on that same path, which needn't be the lowest by the other methods. These calculations missed their check against measurements. ωB97M-V's barriers are 13 kJ/mol (17%) off on average for molecules in water, and order 49 of 53 clearly different pairs rightly, but its differences are about as far off as the measured ones are large. Against films' etch rates it's 27 kJ/mol (30%) off for Si, Ge and their compounds, and 44 (54%) too low for metals' oxides. It orders only 24 of 35 clear pairs of films rightly, and wrongly makes nitride faster than silica in dilute HF, and Ge slower than Si in H₂O₂.", "A metal starts with at most four neighbours here, fewer than it has in many solids, and so may react far more easily than its film. Its levels include its uptake of water, which is taken to be fast, so they aren't like for like with a nonmetal's. It can take up only the case's own few waters, which it shares with any second metal, so it may still have too few."], "members": [{"member": "Al(OH)₂(H₂O)–PH₂", "ωB97M-V": 33.8, "CCSD(T)": 40.5}, {"member": "Ga(OH)₂(H₂O)–PH₂", "ωB97M-V": 66.6, "PBE0-D3(BJ)": 44.8, "r²SCAN-D4": 38.2, "LC-ωPBE-D3(BJ)": 51.8, "CCSD(T)": 72.2, "ωB97M-V in C-PCM": 59.1}, {"member": "In(OH)₂(H₂O)–PH₂", "ωB97M-V": 88.5, "PBE0-D3(BJ)": 67.5, "r²SCAN-D4": 62.0, "LC-ωPBE-D3(BJ)": 71.3, "CCSD(T)": 93.3, "ωB97M-V in C-PCM": 81.1}]}, {"quantity": "the free energy of the whole reaction with the neutral reagent, between separate molecules with no explicit water at 25 °C, in kJ/mol", "methods_and_checks": ["Each cluster is a free molecule, whose name gives the bond that breaks after a dash, or as atoms 1 and 2 of its SMILES, and one step's rate isn't a film's etch rate. The functionals' values are def2-TZVPD single points by PySCF 2.15.1, in SMD water unless another continuum is named, on B3LYP-D4's structures, which a learned potential proposed, and with B3LYP-D4's vibrations. Any CCSD(T) is Psi4 1.11's DLPNO, with MP2's correction to the basis limit and ωB97M-V's solvation. The separate reactants are the cluster alone, and the etchant with its waters, each at 1 mol/L but for water, which is pure.", "Against eight measured equilibria, ωB97M-V's net reactions are 28 kJ/mol (109%) too favourable for the four in which HF replaces a borate's OH, and 6 (47%) off on average for the rest."], "members": [{"member": "Al(OH)₂(H₂O)–PH₂", "ωB97M-V": -95.0, "PBE0-D3(BJ)": -80.6, "r²SCAN-D4": -92.2, "LC-ωPBE-D3(BJ)": -86.0, "CCSD(T)": -93.1, "ωB97M-V in C-PCM": -97.5}, {"member": "Ga(OH)₂(H₂O)–PH₂", "ωB97M-V": -19.5, "PBE0-D3(BJ)": -9.1, "r²SCAN-D4": -17.5, "LC-ωPBE-D3(BJ)": -17.4, "CCSD(T)": -17.9, "ωB97M-V in C-PCM": -21.0}, {"member": "In(OH)₂(H₂O)–PH₂", "ωB97M-V": 22.1, "PBE0-D3(BJ)": 33.1, "r²SCAN-D4": 24.9, "LC-ωPBE-D3(BJ)": 20.2, "CCSD(T)": 21.9, "ωB97M-V in C-PCM": 24.3}], "agreement": {"margin": 4.0, "all methods": {"on_each_member's_sign": {"agree": 3, "disagree": 0}, "on_each_pair's_order": {"agree": 3, "disagree": 0}}, "PBE0-D3(BJ) against ωB97M-V": {"on_each_member's_sign": {"agree": 3, "disagree": 0}, "on_each_pair's_order": {"agree": 3, "disagree": 0}, "mean_difference": 11.9, "mean_absolute_difference_as_percent_of_the_mean_size": 26.2, "mean_absolute_difference_in_changes_between_members_as_percent_of_their_mean_size": 3.4}, "r²SCAN-D4 against ωB97M-V": {"on_each_member's_sign": {"agree": 3, "disagree": 0}, "on_each_pair's_order": {"agree": 3, "disagree": 0}, "mean_difference": 2.53, "mean_absolute_difference_as_percent_of_the_mean_size": 5.6, "mean_absolute_difference_in_changes_between_members_as_percent_of_their_mean_size": 0.7}, "LC-ωPBE-D3(BJ) against ωB97M-V": {"on_each_member's_sign": {"agree": 3, "disagree": 0}, "on_each_pair's_order": {"agree": 3, "disagree": 0}, "mean_difference": 3.07, "mean_absolute_difference_as_percent_of_the_mean_size": 9.5, "mean_absolute_difference_in_changes_between_members_as_percent_of_their_mean_size": 9.3}, "CCSD(T) against ωB97M-V": {"on_each_member's_sign": {"agree": 3, "disagree": 0}, "on_each_pair's_order": {"agree": 3, "disagree": 0}, "mean_difference": 1.1, "mean_absolute_difference_as_percent_of_the_mean_size": 2.7, "mean_absolute_difference_in_changes_between_members_as_percent_of_their_mean_size": 1.8}, "ωB97M-V in C-PCM against ωB97M-V": {"on_each_member's_sign": {"agree": 3, "disagree": 0}, "on_each_pair's_order": {"agree": 3, "disagree": 0}, "mean_difference": -0.6, "mean_absolute_difference_as_percent_of_the_mean_size": 4.5, "mean_absolute_difference_in_changes_between_members_as_percent_of_their_mean_size": 4.0}}}]}